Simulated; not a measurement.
{"formula": "Na3SbS4", "space_group": "P-42_1c", "property": "the optical frequencies, with the atoms that move in each", "method": {"name": "lattice dynamics at Γ, starting from the crystal as relaxed in r²SCAN+D4", "program": "our DFT code", "run_in": "r²SCAN+D4", "as_run": ["Our DFT code calculated the vibrations at Γ from displacements in r²SCAN+D4, for the relaxed crystal."], "in_general": "The harmonic frequencies at the zone centre of the primitive cell are calculated in the ground state's own method and magnetic order, for a metal or an insulator. They leave out the longitudinal shift, anharmonicity and the rest of the zone, so they can't show that a crystal is stable. Against 15 or more crystals' measurements, r²SCAN's and HSE06's highest frequency was typically 2 or 3% off, more if soft. Our DFT code gives the force constants, or VASP the forces on displaced atoms, from which our own scripts take them. The scripts impose the crystal's symmetry and the acoustic sum rule, and find the modes."}, "notes": ["Our DFT code calculated the vibrations at Γ from displacements in r²SCAN+D4, for the relaxed crystal."], "structure": {"cell": {"a": 7.084, "c": 7.292}, "sites": [["Na", "2a", 0, 0, 0], ["Na", "4d", 0, 0.5, 0.0742], ["Sb", "2b", 0, 0, 0.5], ["S", "8e", 0.1716, 0.2115, 0.3182]], "relaxed_in": "r²SCAN+D4", "starting_structure": "a measured one from the Crystallography Open Database"}, "values": {"lowest_optical_vibration_at_Γ_in_cm⁻¹": 30, "highest_vibration_at_Γ_without_the_longitudinal_shift_in_cm⁻¹": 394}, "notes_on_the_results": {"notes": ["Optical vibrations at Γ in cm⁻¹, each with the element that has the largest share of its kinetic energy: 30 (×2, 58% Na), 63 (×2, 83% Na), 74 (85% Na), 79 (×2, 49% Sb), 79 (58% Sb), 80 (84% Na), 100 (×2, 59% S), 117 (×2, 79% S), 122 (87% S), 123 (53% S), 133 (×2, 80% Na), 136 (84% Na), 143 (87% Na), 146 (×2, 89% Na), 148 (67% Na), 150 (60% S), 157 (98% S), 161 (×2, 45% Na), 164 (77% S), 179 (90% S), 183 (×2, 86% Na), 183 (87% S), 193 (72% S), 199 (94% S), 201 (×2, 55% S), 214 (×2, 70% S), 365 (100% S), 368 (100% S), 381 (79% S), 383 (×2, 78% S), 393 (73% S), 394 (×2, 72% S). In a polar crystal these are the transverse frequencies.", "Each element's frequency in cm⁻¹, if one of its atoms moved in every primitive cell, all in step, with the other atoms held, as a root mean square over sites and directions: Na 135, Sb 210 and S 236. The root mean square of all the frequencies at Γ, with the three acoustic ones as zero, is 201 cm⁻¹."]}, "run_times": {"this_calculation": ["Our DFT code, r²SCAN+D4 finite-difference Γ-point phonons with their ground state (16 atoms, 48 k-points): 72 s on 16 vCPUs (AMD EPYC)."]}}